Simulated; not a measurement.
{"formula": "Nb2Ni3Ge", "space_group": "P6_3/mmc", "property": "relaxed structure and formation energy", "method": {"name": "r²SCAN", "program": "dft", "known_error": "On magnetic metals in our tests, it missed measured formation enthalpies by 0.08 eV per atom and volumes by 2% on average. Its competing phases and elements may have used any of our builds. Put on one zero, their energies agreed within 0.13 meV per atom in nine of ten, but about one magnetic run in fifty ended in another state."}, "notes": ["A learned potential took the relaxation's first steps, and DFT finished it. No distortion of lower symmetry was looked for, except any that an order of spins or orbitals brings, so the crystal may be unstable against one.", "The hull is built from a list of measured and predicted phases of these elements, in the same method. Most of those were relaxed by a learned potential and then loosely by DFT, which in a few left the potential's cell as it was.", "In our tests the cohesive energies of 22 transition metals missed by 0.4 eV per atom on average, and a compound carries its elements' errors in proportion.", "The states at the Fermi level are averaged over about 0.1 eV.", "The formation energy is relative to bcc Nb, ferromagnetic fcc Ni and diamond Ge.", "Our list of phases has no other structure of this formula, so none was compared.", "The relaxed crystal is itself among the listed phases, one from the Materials Project.", "r²SCAN can give a metal moments that are too large, or that the real one lacks, and can choose the wrong order."], "values": {"formation_energy_eV_per_atom": -0.378, "energy_above_hull_meV_per_atom": 26, "cohesive_energy_eV_per_atom": 5.5, "band_gap_eV": 0.0, "states_at_fermi_level_per_eV_per_atom": 0.52, "unenhanced_sommerfeld_coefficient_mJ_per_K2_per_mol_of_atoms": 1.22, "density_g_per_cm3": 9.04, "volume_Å3_per_atom": 13.31, "magnetic_order": "ferromagnetic", "kind_of_order_is_decided_in_this_method": true, "net_moment_μB_per_formula_unit": 3.11, "dimensions_of_bonding": 3, "is_polar": false, "nearest_neighbours_Å": {"Ni–Ni": 2.38, "Ni–Ge": 2.41, "Nb–Ni": 2.79}, "neighbours": {"Nb": "9 Ni (3 at 2.79 and 6 at 2.83 Å), 3 Ge at 2.86 Å and 4 Nb (1 at 2.87 and 3 at 2.99 Å)", "Ni": "4 Ni (2 at 2.38 and 2 at 2.50 Å), 2 Ge at 2.41 Å and 6 Nb (2 at 2.79 and 4 at 2.83 Å) [icosahedron]", "Ge": "6 Ni at 2.41 Å and 6 Nb at 2.86 Å [icosahedron]"}, "shortest_distances_of_other_pairs_Å": {"Ge–Ge": 3.86}, "lowest_mixture_of_other_formulas": [{"formula": "NbNi3", "space_group": "Pmmn", "share_of_atoms": 0.518, "formation_energy_eV_per_atom": -0.281, "structure_is_from": "the Materials Project"}, {"formula": "NbNiGe", "space_group": "Pnma", "share_of_atoms": 0.333, "formation_energy_eV_per_atom": -0.529, "structure_is_from": "the Materials Project"}, {"formula": "Nb5Ge3", "space_group": "I4/mcm", "share_of_atoms": 0.148, "formation_energy_eV_per_atom": -0.555, "structure_is_from": "Alexandria"}], "energy_above_that_mixture_meV_per_atom": 26}, "structure": {"cell": {"a": 4.885, "c": 7.726}, "sites": [["Nb", "4f", "1/3", "2/3", 0.0642], ["Ni", "6h", 0.8293, 0.6586, 0.25], ["Ge", "2a", 0, 0, 0]], "relaxed_in": "r²SCAN", "before_relaxation": {"source": "a calculated one from the Materials Project", "space_group": "P6_3/mmc", "cell": {"a": 4.914, "c": 7.801}, "sites": [["Nb", "4f", "1/3", "2/3", 0.0609], ["Ni", "6h", 0.829, 0.658, 0.25], ["Ge", "2a", 0, 0, 0]]}}, "run_times": {"relaxation_and_ground_state": ["The learned potential PET-OMat, first guess at the structure, which DFT may not use (12 atoms): 12 s on 4 vCPUs (AMD EPYC).", "r²SCAN single point, 9 runs (12 atoms): from 10 s (245 k-points, light settings) to 50 s (245 k-points, spin-polarised, light settings) on 4 vCPUs (AMD EPYC), summing to 3.1 min.", "r²SCAN single point, 6 runs (spin-polarised): from 14 s (12 atoms, 700 k-points) to 42 s (24 atoms, 280 k-points) on 16 vCPUs (AMD EPYC), summing to 2.8 min.", "r²SCAN relaxation, 3 runs (spin-polarised): from 15 s (12 atoms, 320 k-points, 6 steps) to 39 s (24 atoms, 128 k-points, 5 steps) on 16 vCPUs (AMD EPYC), summing to 88 s.", "r²SCAN single point (12 atoms, 245 k-points, spin-polarised, light settings): 61 s on 4 vCPUs (AMD EPYC).", "r²SCAN single point with band energies (12 atoms, 700 k-points, bands at 138 k-points, spin-polarised): 24 s on 16 vCPUs (AMD EPYC).", "Together these used 91 vCPU-minutes."]}}